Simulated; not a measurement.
{"formula": "Ti3VAl2", "space_group": "Cmmm", "property": "relaxed structure and formation energy", "method": {"name": "r²SCAN", "program": "dft", "known_error": "On magnetic metals in our tests, it missed measured formation enthalpies by 0.08 eV per atom and volumes by 2% on average. Its competing phases and elements may have used any of our builds. Put on one zero, their energies agreed within 0.13 meV per atom in nine of ten, but about one magnetic run in fifty ended in another state."}, "notes": ["A learned potential took the relaxation's first steps, and DFT finished it. No distortion of lower symmetry was looked for, except any that an order of spins or orbitals brings, so the crystal may be unstable against one.", "The hull is built from a list of measured and predicted phases of these elements, in the same method. Most of those were relaxed by a learned potential and then loosely by DFT, which in a few left the potential's cell as it was.", "In our tests the cohesive energies of 22 transition metals missed by 0.4 eV per atom on average, and a compound carries its elements' errors in proportion.", "The states at the Fermi level are averaged over about 0.1 eV.", "A label such as Ti1 counts that element's sites, in the structure's order.", "The formation energy is relative to ω-Ti (lower in r²SCAN than its usual form), bcc V and fcc Al.", "r²SCAN can give a metal moments that are too large, or that the real one lacks, and can choose the wrong order."], "values": {"formation_energy_eV_per_atom": -0.316, "energy_above_hull_meV_per_atom": 25, "cohesive_energy_eV_per_atom": 4.63, "band_gap_eV": 0.0, "states_at_fermi_level_per_eV_per_atom": 0.69, "unenhanced_sommerfeld_coefficient_mJ_per_K2_per_mol_of_atoms": 1.63, "density_g_per_cm3": 4.34, "volume_Å3_per_atom": 15.84, "magnetic_order": "ferromagnetic", "kind_of_order_is_decided_in_this_method": true, "net_moment_μB_per_formula_unit": 0.8, "dimensions_of_bonding": 3, "is_polar": false, "nearest_neighbours_Å": {"Ti–V": 2.68, "Ti–Al": 2.72}, "neighbours": {"Ti1": "2 V at 2.68 Å, 6 Al (2 at 2.72, 2 at 2.73 and 2 at 2.76 Å) and 6 Ti (1 at 3.05, 1 at 3.18 and 4 at 3.23 Å)", "Ti2": "3 V (1 at 2.69 and 2 at 2.70 Å), 5 Al at 2.75 to 2.83 Å and 6 Ti at 2.98 to 3.26 Å", "V": "8 Ti (2 at 2.68, 2 at 2.69 and 4 at 2.70 Å), 4 Al (2 at 3.12 and 2 at 3.15 Å) and 2 V at 3.26 Å", "Al1": "8 Ti (4 at 2.72 and 4 at 2.75 Å), 2 Al at 3.12 Å and 4 V at 3.15 Å", "Al2": "8 Ti (4 at 2.76 and 4 at 2.83 Å) and 6 Al (2 at 3.12 and 4 at 3.16 Å)", "Al3": "8 Ti (2 at 2.73, 2 at 2.76 and 4 at 2.78 Å), 2 V at 3.12 Å and 4 Al (2 at 3.16 and 2 at 3.24 Å)"}, "lowest_mixture_of_other_formulas": [{"formula": "Ti3Al", "space_group": "P6_3/mmc", "share_of_atoms": 0.444, "formation_energy_eV_per_atom": -0.296, "structure_is_from": "the Materials Project"}, {"formula": "TiAl", "space_group": "P4/mmm", "share_of_atoms": 0.333, "formation_energy_eV_per_atom": -0.444, "structure_is_from": "the Materials Project"}, {"formula": "V3Al", "space_group": "Fm-3m", "share_of_atoms": 0.222, "formation_energy_eV_per_atom": -0.278, "structure_is_from": "our own calculations"}], "energy_above_that_mixture_meV_per_atom": 25}, "structure": {"cell": {"a": 4.508, "b": 13.52, "c": 6.236}, "sites": [["Ti", "4k", 0, 0, 0.2447], ["Ti", "8n", 0, 0.3291, 0.2388], ["V", "4i", 0, 0.163, 0], ["Al", "2b", 0.5, 0, 0], ["Al", "2c", 0.5, 0, 0.5], ["Al", "4j", 0, 0.164, 0.5]], "relaxed_in": "r²SCAN", "before_relaxation": {"source": "a calculated one from the Alexandria database", "space_group": "Cmmm", "cell": {"a": 4.538, "b": 13.565, "c": 6.182}, "sites": [["Ti", "4k", 0, 0, 0.2409], ["Ti", "8n", 0, 0.3276, 0.2347], ["V", "4i", 0, 0.1621, 0], ["Al", "2b", 0.5, 0, 0], ["Al", "2c", 0.5, 0, 0.5], ["Al", "4j", 0, 0.163, 0.5]]}}, "notes_on_the_results": {"notes": ["Another structure of this formula, one built by analogy with a form of Ti₃NbAl₂, in space group P-3m1, lies 24 meV per atom below the crystal. That structure has a formation energy of −0.340 eV per atom and 16.0 Å³ per atom, and is listed with 6 atoms in its primitive cell. On its own mesh of k-points, that structure's gap is zero in r²SCAN."]}, "run_times": {"relaxation_and_ground_state": ["The learned potential PET-OMat, first guess at the structure, which DFT may not use (12 atoms): 11 s on 4 vCPUs (AMD EPYC).", "r²SCAN single point, 5 runs: from 14 s (12 atoms, 48 k-points, spin-polarised) to 49 s (12 atoms, 216 k-points, spin-polarised, light settings) on 4 vCPUs (AMD EPYC), summing to 1.9 min.", "r²SCAN single point, 19 runs (spin-polarised): from 9 s (12 atoms, 270 k-points, light settings) to 94 s (48 atoms, 160 k-points) on 16 vCPUs (AMD EPYC), summing to 7.4 min.", "r²SCAN relaxation, 6 runs: from 12 s (12 atoms, 192 k-points, 6 steps) to 4.5 min (48 atoms, 160 k-points, spin-polarised, 9 steps) on 16 vCPUs (AMD EPYC), summing to 7.3 min.", "r²SCAN single point with band energies (12 atoms, 640 k-points, bands at 214 k-points, spin-polarised): 29 s on 16 vCPUs (AMD EPYC).", "Together these used 4.2 vCPU-hours."]}}